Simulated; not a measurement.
{"formula": "Sr2Au4Zn3Ga", "space_group": "P-4m2", "property": "plasma frequency and Fermi velocity", "method": {"name": "r²SCAN", "program": "The DFT code and BoltzTraP2 26.3.1", "known_error": "In our tests on 28 metals, its plasma frequencies missed the measured ones by 13% in the median and were mostly too high, most of all in the magnets Fe and FeSn, at 1.7 and 2.6 times the measured."}, "notes": ["BoltzTraP2 interpolated the bands from 600 irreducible k-points. The sums over the Fermi surface are at 300 K, without spin–orbit coupling. The plasma frequency is Drude's, unscreened. All electrons are taken to have one mean free path λ, which isn't calculated. Correlations that make electrons heavier are left out."], "values": {"plasma_frequency_eV": 4.64, "rms_fermi_velocity_1e5_m_per_s": 6.71, "resistivity_times_mean_free_path_1e-16_ohm_m2": 16.3, "lowest_plasma_frequency_eV": 3.47, "highest_plasma_frequency_eV": 5.12, "resistivity_times_mean_free_path_along_best_axis_1e-16_ohm_m2": 13.1, "resistivity_times_mean_free_path_along_worst_axis_1e-16_ohm_m2": 31.8}, "structure": {"cell": {"a": 4.585, "c": 10.132}, "sites": [["Sr", "2g", 0, 0.5, 0.2462], ["Au", "1a", 0, 0, 0], ["Au", "1b", 0.5, 0.5, 0], ["Au", "2g", 0, 0.5, 0.6248], ["Zn", "1c", 0.5, 0.5, 0.5], ["Zn", "2g", 0, 0.5, 0.877], ["Ga", "1d", 0, 0, 0.5]], "relaxed_in": "r²SCAN", "starting_structure": "a calculated one from the Alexandria database"}, "ground_state": {"method": "r²SCAN", "program": "dft", "energy_above_hull_meV_per_atom": 4, "magnetic_order": "none"}, "notes_on_the_results": {"notes": ["The plasma frequency is 5.12 eV in the ab plane and 3.47 along c, with a root mean square of 4.64. On their own k-mesh, these sums have 0.39 states per eV and atom at the Fermi level.", "The resistivity times λ is 13.1 × 10⁻¹⁶ Ω m² in the ab plane and 31.8 along c, with a harmonic mean of 16.3."]}, "run_times": {"this_property": ["r²SCAN single point with band energies (10 atoms, 216 k-points, bands at 50 k-points): 32 s on 4 vCPUs (AMD EPYC).", "r²SCAN single point with band energies, 6 runs (10 atoms, 216 k-points): from 18 s (bands at 105 k-points) to 45 s (bands at 320 k-points) on 16 vCPUs (AMD EPYC), summing to 3.3 min.", "BoltzTraP2, band interpolation and Boltzmann transport, 4 runs (10 atoms, 10 bands): from 5 s (50 irreducible k-points) to 11 s (600 irreducible k-points) on 4 vCPUs (AMD EPYC), summing to 30 s.", "Together these used 57 vCPU-minutes."]}}